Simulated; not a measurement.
{"formula": "Ca4GdO(BO3)3", "space_group": "Cm", "property": "surface energy and band edges", "of": {"face": "(0 0 1)", "terminations": ["O, with 2 Ca at 0.18 Å beneath it as cut", "O, with 2 Ca at 0.32 Å beneath it as cut"]}, "method": {"name": "r²SCAN on a slab", "program": "dft"}, "notes": ["The cut breaks 15.5 Ca–O (2.32 to 2.85 Å) and 3.1 Gd–O (2.26 to 2.42 Å) bonds per nm², for the two new faces together.", "The slab's two sides differ, so its energy and stress are their means, and any pair of numbers is in the order of the terminations.", "The slab is bare and stoichiometric. A learned potential (PET-OMat, with Tb for Gd) chose its cut.", "The remaining notes are on the crystal's structure and ground state.", "The gap in r²SCAN is typically 20 to 30% too narrow, by our tests.", "r²SCAN can choose the wrong magnetic order, or give one to a crystal that really has none."], "caution": "Some of these results are doubtful; see the notes after them.", "values": {"mean_surface_energy_J_per_m2": null, "ionisation_energy_eV": null, "electron_affinity_eV": null}, "structure": {"cell": {"a": 8.077, "b": 15.998, "c": 3.552, "beta": 101.28}, "sites": [["Ca", "4b", 0, 0.1127, 0], ["Ca", "4b", 0.1227, 0.3175, 0.3293], ["Gd", "2a", 0.3592, 0, 0.6728], ["B", "2a", 0.7341, 0, 0.3733], ["B", "4b", 0.3093, 0.1944, 0.7549], ["O", "2a", 0.1855, 0, 0.0924], ["O", "2a", 0.5599, 0, 0.2765], ["O", "4b", 0.1521, 0.1718, 0.5572], ["O", "4b", 0.3201, 0.4253, 0.4214], ["O", "4b", 0.3279, 0.269, 0.9502], ["O", "4b", 0.4472, 0.1429, 0.7527]], "relaxed_in": "r²SCAN", "starting_structure": "a measured one from the Crystallography Open Database", "slab": {"atoms": 180, "thickness_A": 17.4, "surface_cell": {"a": 8.96, "b": 14.52, "gamma": 83.4}}}, "ground_state": {"method": "r²SCAN", "program": "dft", "energy_above_hull_meV_per_atom": 0, "magnetic_order": "antiferromagnetic"}, "notes_on_the_results": {"notes": ["As cut, the slab has an electric field inside, from a polar cut or from charge that passes between its sides, and it wasn't relaxed. Another termination of this face needn't have one. Such a field tilts a slab's levels, and makes its energy depend on its thickness. So its figures are unreliable, and none is given as a value."], "on_the_method": {"known_error": "None applies, since it gives no value."}}, "run_times": {"this_property": ["The learned potential PET-OMat, first guess at the structure, which DFT may not use (36 atoms): 14 s on 4 vCPUs (AMD EPYC).", "The learned potential PET-OMat, screening and relaxations of candidate slabs, 10 runs: from 6 s (at most 96 atoms) to 8.7 min (at most 200 atoms, 8 faces) on 16 vCPUs, summing to 28 min.", "r²SCAN single point, 23 runs (spin-polarised): from 18 s (36 atoms, 36 k-points) to 33 min (108 atoms, 49 k-points, cell with vacuum) on 16 vCPUs, summing to 3.8 h.", "r²SCAN single point, 5 runs (spin-polarised, cell with vacuum): from 6.5 min (108 atoms, 49 k-points) to 24 min (180 atoms, 28 k-points) on 32 vCPUs (AMD EPYC), summing to 75 min.", "r²SCAN single point with band energies, 2 runs (36 atoms, bands at 1 k-point, spin-polarised): 26 s (12 k-points) and 30 s (3×3×3 k-mesh) on 16 vCPUs (Intel Xeon).", "HSE06 single point with band energies (36 atoms, 12 k-points, bands at 2 k-points, spin-polarised): 1.9 min on 16 vCPUs (Intel Xeon).", "Together these used 108 vCPU-hours.", "These runs were for 9 cuts of its faces together."]}}